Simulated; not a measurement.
{"formula": "RbCr(CO3)2", "space_group": "R-3", "property": "magnetic ground state among collinear orders", "method": {"name": "r²SCAN+U (U = 1 eV on Cr)", "program": "dft", "known_error": "On oxides and halides with a U in our tests, it told rightly whether a magnet has a net moment or is an antiferromagnet in 158 of 184, missed measured ordered moments by 0.3 μB on average, and gave an order to 10 of 11 that really have none. Its competing phases and elements may have used any of our builds. Put on one zero, their energies agreed within 0.13 meV per atom in nine of ten, but about one magnetic run in fifty ended in another state."}, "notes": ["The moments are spins alone, and a site's is that within a sphere whose radius is about 0.4 of its atom's shortest bond.", "In our tests on oxides, the gap in r²SCAN with a U missed measured ones by 0.5 eV on average, and was about as often too wide as too narrow."], "caution": "Some of these results are doubtful; see the notes after them.", "structure": {"cell": {"a": 4.795, "c": 19.295}, "sites": [["Rb", "3a", 0, 0, 0], ["Cr", "3b", 0, 0, 0.5], ["C", "6c", 0, 0, 0.2233], ["O", "18f", 0.0441, 0.4276, 0.8922]], "relaxed_in": "r²SCAN+U (U = 1 eV on Cr)", "starting_structure": "a calculated one from the Alexandria database"}, "values": {"magnetic_order": "ferromagnetic", "kind_of_order_is_decided_in_this_method": false, "net_moment_μB_per_formula_unit": 3.0, "magnetisation_T": 0.27, "site_moments_μB": {"Cr": 2.47}, "list_of_orders": [{"order": "spins opposed in none of the Cr–Cr pairs at 4.80 Å and all at 7.00 Å", "energy_meV_per_magnetic_atom": 0.0}, {"order": "parallel spins", "energy_meV_per_magnetic_atom": 0}, {"order": "spins opposed in none of the Cr–Cr pairs at 4.80 Å and half at 7.00 Å", "energy_meV_per_magnetic_atom": 0.0}, {"order": "spins opposed in 1/3 of the Cr–Cr pairs at 4.80 Å and 5/6 at 7.00 Å", "energy_meV_per_magnetic_atom": 2.5}]}, "ground_state": {"method": "r²SCAN+U", "program": "dft", "energy_above_hull_meV_per_atom": 0}, "notes_on_the_results": {"notes": ["By their coarse meshes of k-points, the list's energies can be several meV off.", "The magnetic order is undecided, since the lowest states are too close to rank with confidence. One of them has opposed spins and no net moment, and the values are for another.", "This is the lowest state found from seven collinear starts. The list's distances and energies, per Cr, are from rougher runs with fewer k-points, on the structure relaxed from parallel spins. With the full k-points, and relaxed only where that promised a gain, the best other state lies within 0.1 meV per Cr of it. In the rougher runs, an opposed order at +2.5 meV per Cr has a gap in r²SCAN+U that is 0.10 eV wider than parallel spins'. The list leaves out further states, from +5.3 up."]}}